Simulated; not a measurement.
{"title": "On bare bixbyite In₂O₃(111), one In atom takes 3 Cl and then 1 N₂H₄", "sort": "ligand addition", "process": "A model of a step in thermal atomic layer etching. Materials and reagents are varied systematically, so this pair needn't be a known or workable etch.", "surface": "bare bixbyite In₂O₃(111). The reacting atom is one of the top In atoms, chosen for its low coordination. It starts with 5 O as neighbours.", "notation": "Each energy is that of its equation's right side less the left, so it's negative where energy is released. What isn't in square brackets is a gas.", "series": [{"series": "On oxides, a metal atom takes 3 Cl and then 1 N₂H₄", "what_changes": "the surface", "here": "bare bixbyite In₂O₃(111)"}, {"series": "On the (111) face of a bixbyite oxide, a metal atom takes 3 Cl and then 1 N₂H₄", "what_changes": "the compound", "here": "In₂O₃"}, {"series": "On bare bixbyite In₂O₃(111), one In atom takes 3 Cl and then 1 of a neutral base", "what_changes": "the ligand", "here": "N₂H₄"}, {"series": "On bare bixbyite In₂O₃(111), one In atom takes 3 Cl and then one N₂H₄ after another", "what_changes": "their number", "here": 1}], "method": {"slab": "The slab was cut from the bulk crystal, with 3 trilayers, of which the lowest is held. Its back is bare and relaxed. For this record DFT relaxed all but the 40 held atoms of the slab's 120 (In₄₈O₇₂), in a periodic cell of 14.32 by 14.32 Å at 120° (1.78 nm²) that is 27.5 Å high.", "dft": "Plane-wave PAW DFT in our DFT code, with a cutoff of 570 eV (around which the plane waves fade out), the Γ point alone, Gaussian smearing of 0.02 eV and a dipole correction. Each gas is one molecule in a box, at the same cutoff. Structures were converged on r²SCAN+rVV10's own forces, to 0.03 eV/Å unless a doubt says otherwise, by our optimiser, in which a learned potential only chooses the next point. Each energy is then a single point with a search for lower electronic states, magnetic ones included. The values in HSE06-D3(BJ), rev-vdW-DF2, RPBE and ωB97M-V are such single points on r²SCAN+rVV10's structures, and not those methods' own minima or saddles. RPBE has no dispersion term, so can put a state that dispersion binds, as it does a large adsorbed molecule, far too high.", "search": "Each changed surface was searched with the potential PET-MAD-S 1.6, learned from r²SCAN without spin, with D3(BJ) added, in 480 to 816 relaxations from random starts, short hot dynamics, ligands placed anew, hops of anions and hops of protons. Only forms in which every ligand is whole and bonded to the reacting atom, and no other metal atom has moved by over 1.6 Å, were counted. Those counts include a deeper search, from new starts and with more moves of anions, for the surface with 3 Cl on its In atom and 3 H on its O atoms, the surface with 3 Cl and 1 N₂H₄ on its In atom and 3 H on its O atoms and the surface without its In atom and with 3 H in its place. Some of its starts had the Cl and OH where other ligands' searches had put them. The vacancy was also searched without the limit on moves, which gained 0.1 eV at most. More starts were then made from these states' forms and their relatives' (with other ligands, or more or fewer, on this slab or a like one), and most were first relaxed and ranked with a second learned potential. Such a start led DFT to the given form of [the surface with 3 Cl on its In atom and 3 H on its O atoms] and [the surface with 3 Cl and 1 N₂H₄ on its In atom and 3 H on its O atoms]. This record's counts and times leave out that ranking, and the starts that weren't kept. Molecules' shapes and spins were searched with the learned potential OrbMol-v2. DFT relaxed the lowest one or few of each, and its own lowest is given. A lower form may exist.", "crystal": "The bulk crystal is In₂O₃ in the space group Ia-3, relaxed in r²SCAN+rVV10, with a 3×3×3 mesh of k-points."}, "known_errors": ["This sort of step hasn't been checked against measurements on surfaces.", "A search with twice the effort and another seed led DFT to a form of one of the changed surfaces over 0.1 eV lower in 11 of 46 repeated cases (by up to 1.33 eV). Those repeats were made without any deeper search. On halides, slabs with 1.5 to 2.1 times the atoms changed 12 cases' energies by 0.076 eV on average (2.1% of their mean size), and by at most 0.22. VASP, on the same structures and where it found the same total moments, changed 26 cases' energies by 0.035 eV on average (1.3% of their mean size), and by at most 0.18. A finer k-mesh changed 24 cases' energies by 0.007 eV on average (0.2% of their mean size), and by at most 0.08.", "With two or more ligands on the atom, one search alone can miss a far lower form. ", "Molecules and crystals passed our check of the changes between like cases, against measured or tabulated enthalpies, which include the vibrations that these energies lack. r²SCAN+rVV10's mean errors, with their shares of the enthalpies' mean size, were 0.17 eV (5%) for 19 sublimations of halides, 0.10 eV (9%) for 13 gaseous dimers and adducts, 0.31 eV (33%) for 9 gas reactions that each exchange two to four F for Cl (half of it from InF₃ alone) and 0.33 eV (35%) for 4 reactions that form gaseous acetylacetonates. In the first two groups its values mostly lie above the enthalpies. On r²SCAN+rVV10's structures the four shares were 4, 8, 50 and 52% in HSE06-D3(BJ); 11, 10, 39 and 46% in rev-vdW-DF2; 43, 42, 41 and 53% in RPBE; 4, 5, 35 and 24% in ωB97M-V.", "Energies are electronic ones, extrapolated to no smearing, with no zero-point, thermal or entropy terms and no spin–orbit coupling. They hold for this slab and coverage, and the slab's size wasn't varied for this case.", "These are differences between minima. No barrier was calculated, nor any decomposition of the ligands, and each gas is the one written molecule, though some would condense or form larger ones."], "values": [{"quantity": "energy to take up the last ligand", "definition": "[the surface with 3 Cl on its In atom and 3 H on its O atoms] + N₂H₄ → [the surface with 3 Cl and 1 N₂H₄ on its In atom and 3 H on its O atoms]", "eV": {"r²SCAN+rVV10": -1.16, "HSE06-D3(BJ)": -1.14, "rev-vdW-DF2": -1.13, "ωB97M-V": -1.24}}, {"quantity": "energy for the atom to leave with its ligands", "definition": "[the surface with 3 Cl and 1 N₂H₄ on its In atom and 3 H on its O atoms] → [the surface without its In atom and with 3 H in its place] + InCl₃(N₂H₄)", "eV": {"r²SCAN+rVV10": 3.69, "HSE06-D3(BJ)": 3.58, "rev-vdW-DF2": 2.94, "ωB97M-V": 3.85}}, {"quantity": "energy of the whole removal from this site", "definition": "[the starting surface] + 3 HCl + N₂H₄ → [the surface without its In atom and with 3 H in its place] + InCl₃(N₂H₄)", "eV": {"r²SCAN+rVV10": -2.71, "HSE06-D3(BJ)": -2.75, "rev-vdW-DF2": -2.5, "RPBE": -2.46, "ωB97M-V": -2.67}, "agreement": "The 4 methods with dispersion agree on the sign, and span 0.25 eV, or 9% of r²SCAN+rVV10's value. RPBE, without dispersion, has the same sign as r²SCAN+rVV10."}, {"quantity": "energy of the whole removal from the bulk crystal", "definition": "[one In atom's share of the bulk crystal] + 3 HCl + N₂H₄ → InCl₃(N₂H₄) + 1.5 H₂O", "eV": {"r²SCAN+rVV10": -1.48, "HSE06-D3(BJ)": -1.61, "rev-vdW-DF2": -1.58, "RPBE": -2.15, "ωB97M-V": -1.49}, "agreement": "The 4 methods with dispersion agree on the sign, and span 0.13 eV, or 9% of r²SCAN+rVV10's value. RPBE, without dispersion, has the same sign as r²SCAN+rVV10."}], "notes": ["In the search for the surface with 3 Cl on its In atom and 3 H on its O atoms, the learned potential met a form 0.98 eV below the given one, in which a ligand was no longer bonded to the reacting atom, and which DFT didn't calculate. That form was passed over, so the state may be metastable.", "With 3 Cl, 3 of the surface's own O have changed site. That state's energy includes this, on which the methods can differ much.", "With 3 Cl, a ligand is mainly bonded to a neighbouring In atom.", "In the search for the surface with 3 Cl and 1 N₂H₄ on its In atom and 3 H on its O atoms, the learned potential met a form 0.40 eV below the given one, in which a ligand was no longer bonded to the reacting atom, and which DFT didn't calculate. That form was passed over, so the state may be metastable.", "With 3 Cl and 1 N₂H₄, 1 Cl lies under the surface, and no way there was calculated. So that state's energy isn't that of binding on top.", "With 3 Cl and 1 N₂H₄, 2 of the surface's own O have changed site. That state's energy includes this, on which the methods can differ much.", "With 3 Cl and 1 N₂H₄, a ligand is mainly bonded to a neighbouring In atom."], "states": {"about": "All of these are r²SCAN+rVV10's, unless a key names another method. An atom's number is its place in the cell, and a bonded neighbour is any atom within about 1.3 times the sum of the covalent radii. A slab's gap and edges are those of the whole thin slab at its k-points, surface states and underside included, so they aren't the material's own. Where a molecule has no bound empty level, its LUMO is a state of its box. The dipole is the whole cell's, and is positive where its positive end is on top. Numbers differ from state to state. Positions are those of the reacting atom, its ligands and their bonded neighbours, or of the atoms around a vacancy, with the vacuum along +z.", "each": [{"state": "the starting surface", "formula": "In₄₈O₇₂", "bonded_neighbours_Å": {"In107": "O116 2.10, O78 2.13, O109 2.13, O110 2.15, O89 2.30"}, "bonds_that_tie_it_to_the_surface_Å": {"In107": [2.1, 2.13, 2.13, 2.15, 2.3]}, "bader_charges_e": {"In107": 1.91}, "gap_eV": {"r²SCAN+rVV10": 1.42, "HSE06-D3(BJ)": 2.39}, "band_edges_from_the_vacuum_eV": {"r²SCAN+rVV10": {"highest_filled": -6.51, "lowest_empty": -5.09}, "HSE06-D3(BJ)": {"highest_filled": -7.19, "lowest_empty": -4.8}}, "dipole_e_Å": 0.0, "positions_Å": "O78 5.51 3.12 10.99; O89 3.23 4.23 12.35; In107 5.17 3.21 13.09; O109 6.97 2.15 13.48; O110 5.53 5.29 13.48; O116 3.66 1.83 13.58"}, {"state": "the surface with 3 Cl on its In atom and 3 H on its O atoms", "formula": "In₄₈H₃O₇₂Cl₃", "other_starts_relaxed_by_dft_lie_higher_by_eV": [0.63, 0.97, 0.97, 1.12, 1.3, 1.31, 1.39], "bonded_neighbours_Å": {"In107": "O110 2.00, O78 2.12, O89 2.14, Cl124 2.54, Cl125 2.68", "H121": "O109 0.96", "H122": "O116 0.96", "H123": "O118 0.96"}, "bonds_that_tie_it_to_the_surface_Å": {"In107": [2.0, 2.12, 2.14]}, "ligands'_bonds_to_metal_atoms_Å": ["Cl: Cl124–In93 2.80, Cl124–In105 2.70, Cl124–In107 2.54", "Cl: Cl125–In102 2.52, Cl125–In107 2.68", "Cl: Cl126–In99 2.52, Cl126–In106 2.82, Cl126–In107 3.08"], "rise_from_its_starting_place_Å": 0.02, "bader_charges_e": {"In107": 1.84, "Cl124": -0.61, "Cl125": -0.64, "Cl126": -0.65, "sum over the ligands": -1.89}, "gap_eV": {"r²SCAN+rVV10": 1.5, "HSE06-D3(BJ)": 2.49}, "dipole_e_Å": 0.3}, {"state": "the surface with 3 Cl and 1 N₂H₄ on its In atom and 3 H on its O atoms", "formula": "In₄₈N₂H₇O₇₂Cl₃", "other_starts_relaxed_by_dft_lie_higher_by_eV": [0.59, 0.68, 0.73], "bonded_neighbours_Å": {"In107": "O116 2.07, O110 2.10, O89 2.25, N127 2.28, Cl126 2.57, Cl124 2.85", "H121": "O109 0.96", "H122": "O78 0.96", "H123": "O120 0.96"}, "bonds_that_tie_it_to_the_surface_Å": {"In107": [2.07, 2.1, 2.25]}, "ligands'_bonds_to_metal_atoms_Å": ["Cl: Cl124–In99 2.83, Cl124–In106 2.65, Cl124–In107 2.85", "Cl: Cl125–In102 2.72, Cl125–In105 2.83, Cl125–In107 3.19", "Cl: Cl126–In55 2.63, Cl126–In60 2.63, Cl126–In107 2.57", "N₂H₄: N127–In107 2.28"], "rise_from_its_starting_place_Å": 0.73, "bader_charges_e": {"In107": 1.86, "Cl124": -0.67, "Cl126": -0.69, "N127": -0.78, "sum over the ligands": -1.95}, "gap_eV": {"r²SCAN+rVV10": 1.44, "HSE06-D3(BJ)": 2.41}, "band_edges_from_the_vacuum_eV": {"r²SCAN+rVV10": {"highest_filled": -5.89, "lowest_empty": -4.45}, "HSE06-D3(BJ)": {"highest_filled": -6.61, "lowest_empty": -4.2}}, "dipole_e_Å": 0.51, "positions_Å": "In55 5.39 1.08 9.69; In60 7.24 4.21 9.87; O78 10.22 8.14 14.34; O89 3.27 4.13 12.25; In99 7.37 -0.20 12.99; In102 3.49 6.25 12.92; In105 1.70 2.80 13.11; In106 9.16 3.04 13.04; In107 4.74 3.47 13.82; O109 9.09 -0.79 14.27; O110 5.40 5.45 13.60; O116 3.49 1.83 13.87; O120 1.71 -0.99 14.10; H121 9.03 -0.73 15.23; H122 10.14 8.02 15.29; H123 1.73 -0.86 15.06; Cl124 7.16 2.16 14.54; Cl125 2.13 4.96 14.89; Cl126 5.90 2.78 11.63; N127 4.76 3.71 16.09; N128 5.41 4.93 16.49; H129 5.23 2.93 16.53; H130 3.77 3.70 16.33; H131 4.87 5.36 17.24; H132 5.38 5.55 15.68"}, {"state": "N₂H₄", "formula": "N₂H₄", "other_starts_relaxed_by_dft_lie_higher_by_eV": [0.12], "bader_charges_e": {"N1": -0.69}}, {"state": "the surface without its In atom and with 3 H in its place", "formula": "In₄₇H₃O₇₂", "other_starts_relaxed_by_dft_lie_higher_by_eV": [0.07, 0.17], "bonded_neighbours_Å": {"H120": "O108 1.00", "H121": "O109 0.97", "H122": "O115 0.96", "O108": "H120 1.00, In106 2.19, In99 2.20", "O78": "In60 2.15, In55 2.18, In63 2.21", "O89": "In102 2.10, In105 2.11, In63 2.19", "O109": "H121 0.97, In104 2.14, In102 2.18", "O115": "H122 0.96, In93 2.16, In105 2.16"}, "gap_eV": {"r²SCAN+rVV10": 1.46, "HSE06-D3(BJ)": 2.44}, "dipole_e_Å": 0.03, "positions_Å": "O78 5.58 3.09 11.04; O89 3.15 4.25 12.43; O108 6.95 2.18 13.29; O109 5.50 5.57 13.58; O115 3.37 1.67 13.91; H120 6.40 2.57 12.55; H121 5.46 4.63 13.36; H122 4.22 2.13 13.91"}, {"state": "InCl₃(N₂H₄)", "formula": "InN₂H₄Cl₃", "bonded_neighbours_Å": {"In1": "N5 2.27, Cl2 2.32, Cl4 2.34, Cl3 2.34"}, "bader_charges_e": {"In1": 1.66, "Cl2": -0.59, "Cl3": -0.61, "Cl4": -0.61, "N5": -0.78}, "homo_lumo_gap_eV": {"r²SCAN+rVV10": 4.7, "HSE06-D3(BJ)": 5.7}, "positions_Å": "In1 7.66 7.73 8.06; Cl2 6.17 7.39 6.31; Cl3 8.16 9.91 8.75; Cl4 7.89 6.09 9.71; N5 9.72 7.37 7.17; N6 10.78 7.53 8.16; H7 9.94 8.00 6.41; H8 9.83 6.43 6.79; H9 10.63 8.47 8.54; H10 10.52 6.91 8.92"}, {"state": "HCl", "formula": "HCl", "bonded_neighbours_Å": {"H1": "Cl2 1.28"}, "bader_charges_e": {"H1": 0.29, "Cl2": -0.29}}, {"state": "H₂O", "formula": "H₂O", "bonded_neighbours_Å": {"H1": "O2 0.96"}, "bader_charges_e": {"H1": 0.57, "O2": -1.14}}]}, "run_times": ["r²SCAN+rVV10 relaxation in our DFT code, with the learned potential PET-MAD choosing the steps, 23 runs (120 to 132 atoms): 43 to 370 s each on 16 vCPUs (AMD EPYC, AMD EPYC 9755, Intel Xeon, Intel Xeon 6975P-C).", "r²SCAN+rVV10 single point in our DFT code, with a search for lower electronic states, 23 runs (120 to 132 atoms): 70 to 396 s each on 16 vCPUs (AMD EPYC, AMD EPYC 9755, AMD EPYC 9R45, Intel Xeon, Intel Xeon 6975P-C).", "search for low forms with the learned potential PET-MAD and D3(BJ), 22 runs (122 to 150 atoms): 722 to 8,213 s each on 16 vCPUs (AMD EPYC, Intel Xeon).", "search for low forms with the learned potential PET-MAD and D3(BJ), 2 runs (120 to 122 atoms): 1,525 to 2,192 s each on 32 vCPUs (AMD EPYC).", "rev-vdW-DF2 single point in our DFT code, with a search for lower electronic states, 5 runs (120 to 132 atoms): 56 to 156 s each on 16 vCPUs (AMD EPYC, AMD EPYC 9755).", "RPBE single point in our DFT code, with a search for lower electronic states, 5 runs (120 to 132 atoms): 35 to 114 s each on 16 vCPUs (AMD EPYC, AMD EPYC 9755).", "HSE06-D3(BJ) single point in our DFT code, with a search for lower electronic states, 4 runs (120 to 132 atoms): 15 to 40 s each on one H100.", "ωB97M-V single point in our DFT code, with a search for lower electronic states, 2 runs (120 to 122 atoms): 31 to 50 s each on one H200.", "ωB97M-V single point in our DFT code, with a search for lower electronic states, 3 runs (122 to 132 atoms): 39 to 44 s each on one H100.", "search for a molecule's low forms with the learned potential OrbMol-v2, 4 runs (2 to 10 atoms): 8 to 19 s each on 8 vCPUs (AMD EPYC).", "r²SCAN+rVV10 relaxation of a molecule in our DFT code, with the learned potential OrbMol-v2 choosing the steps, 5 runs (2 to 10 atoms): 13 to 35 s each on 16 vCPUs (AMD EPYC).", "r²SCAN+rVV10 single point of a molecule in our DFT code, with a search for lower electronic states, 5 runs (2 to 10 atoms): 27 to 75 s each on 8 vCPUs (AMD EPYC, Intel Xeon).", "rev-vdW-DF2 single point of a molecule in our DFT code, with a search for lower electronic states, 4 runs (2 to 10 atoms): 18 to 48 s each on 8 vCPUs (AMD EPYC, Intel Xeon).", "RPBE single point of a molecule in our DFT code, with a search for lower electronic states, 4 runs (2 to 10 atoms): 9 to 26 s each on 8 vCPUs (AMD EPYC, Intel Xeon).", "HSE06-D3(BJ) single point of a molecule in our DFT code, with a search for lower electronic states, 3 runs (2 to 6 atoms): 17 to 21 s each on 8 vCPUs (AMD EPYC).", "ωB97M-V single point of a molecule in our DFT code, with a search for lower electronic states, 3 runs (2 to 6 atoms): 60 to 74 s each on 8 vCPUs (AMD EPYC).", "HSE06-D3(BJ) single point in our DFT code, with a search for lower electronic states (122 atoms): 17 s on one H200.", "HSE06-D3(BJ) single point of a molecule in our DFT code, with a search for lower electronic states (10 atoms): 21 s on 16 vCPUs (AMD EPYC).", "ωB97M-V single point of a molecule in our DFT code, with a search for lower electronic states (10 atoms): 55 s on 16 vCPUs (AMD EPYC).", "r²SCAN+rVV10 single point of the bulk crystal in our DFT code, with a search for lower electronic states (40 atoms): 20 s on 16 vCPUs (AMD EPYC).", "rev-vdW-DF2 single point of the bulk crystal in our DFT code, with a search for lower electronic states (40 atoms): 20 s on 16 vCPUs (Intel Xeon).", "RPBE single point of the bulk crystal in our DFT code, with a search for lower electronic states (40 atoms): 14 s on 16 vCPUs (Intel Xeon).", "HSE06-D3(BJ) single point of the bulk crystal in our DFT code, with a search for lower electronic states (40 atoms): 23 s on one H100.", "ωB97M-V single point of the bulk crystal in our DFT code, with a search for lower electronic states (40 atoms): 45 s on one H200."]}